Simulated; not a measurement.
{"material": "amorphous SiO₂/largely crystalline HfO₂ with an oxide layer of 75% Gd and 25% In", "family": "dipole layers between amorphous silica and largely crystalline hafnia", "design": {"dopant": "Gd", "codopant": "In", "share": 25}, "added_cations_1e14_per_cm2": {"Gd": 5.44, "In": 1.81}, "method": "Learned potentials made this structure. NEP89 quenched the two films, and PET-MAD relaxed them, and then, with every mass set to 25 u, melted the middle of the stack at 5000 K, held it at 3200 K for 4.5 ps, cooled it to 1400 K in 9 ps and then to 100 K, and relaxed it. r²SCAN in VASP at 420 eV (PAW, Γ point, dipole correction) then relaxed it for up to 12 steps, towards 0.12 eV/Å. Atoms tagged 0 stayed where the potentials put them, and those tagged 2 moved as one body. A threshold shift is the vacuum step of a blank, which is the same stack with a layer of HfO₂, less this stack's. The learned potential is poor for open 4f shells, so it melted Y in place of Gd, and only the DFT relaxation tells the two apart. There Gd is trivalent, with its 4f electrons held in the core, so their levels are left out of the gap. Our DFT code has no PAW file of Eu, Gd or Yb with 4f in the core, so VASP calculated these cells. The undoped ones are our DFT code's.", "check_against_measurements": "This method missed its check: for six elements, differences between mean shifts were 0.32 V off, where 0.25 was allowed and predicting no change gives 0.44. That supports a large change's direction, and not its size. The other quantities are unchecked. Measured with Gd alone, in other stacks: about −0.35 V from a cap of unknown dose, though +0.11 V without the gate's silicon overlayer (Caraveo-Frescas et al., Applied Physics Letters, 2012). No measured shift was compared for In.", "limits": "There is no silicon channel, gate metal or fixed charge, and the layer was put at the interface by hand. The potentials have no explicit long-range electrostatics. PET-MAD's energies favour large dipoles more than r²SCAN's do, so it probably exaggerates differences between layers. The slab's free faces can set its gap. The melt's height is fixed by an assumed volume for each oxide, which the added thickness mostly repeats.", "note": "This is one small glass. Its step scatters from glass to glass by 0.6 to 1.2 V, depending on the layer, so only the mean of many is a prediction. A state's shares are of its weight inside VASP's PAW spheres, and another division would give other shares.", "zero_of_the_shifts": "The blank only adds HfO₂ to HfO₂, which should shift nothing, yet its vacuum step lies 0.26 ± 0.05 V from that of the stack with no layer, for an unknown cause. So the zero of these shifts is unsure by about that much, and those from the blank were mostly more negative than the measured ones.", "threshold_shift_of_all_cells_V": {"mean": -0.324, "standard_error": 0.075, "cells": 127, "mean_from_the_stack_with_no_layer": -0.064}, "r2SCAN": {"vacuum_step_hafnia_less_silica_eV": -1.391, "slab_gap_eV": 3.103, "highest_filled_state_shares": {"O": 0.86, "Si": 0.0, "Hf": 0.01, "Gd": 0.13, "In": 0.0}, "lowest_empty_state_shares": {"O": 0.37, "Si": 0.01, "Hf": 0.08, "Gd": 0.08, "In": 0.46}, "threshold_shift_V": -0.537, "largest_force_left_eV_per_angstrom": 0.204, "dopants": {"Gd": {"effective_coordination_number": 5.29, "oxygen_bond_angstrom": 2.296, "share_of_its_oxygens_on_Si": 0.5, "share_of_its_oxygens_on_Hf": 0.41}, "In": {"effective_coordination_number": 4.49, "oxygen_bond_angstrom": 2.124, "share_of_its_oxygens_on_Si": 0.4, "share_of_its_oxygens_on_Hf": 0.5}}, "Si_O_Si_bridges": 43, "oxygens_on_one_Si": 10, "O_O_bonds": 0}, "structure_from_the_learned_potentials": {"cell_angstrom": [10.5, 10.5, 29.0], "elements": "O O O O Si O O Si Si Si O O Si O O O O Si Si O O O O O Si Si O Si O O O O O Si Si Si O Si Si Si Si O O O O O O Si O O O O O O O O O O Si Si Si O O Si O O Si O O O Si O O O O O Hf O O Hf O O O O Hf O O O O O O O Hf O Hf O Hf O O Hf O O Hf Hf Hf Hf O Hf Hf O O Hf O O Hf O O O O O O Hf Hf O Hf O O O O O Hf Hf Hf O O Hf O Hf O O Hf O O O O O Gd In O O O O Gd O O O Gd O O Gd Gd In Gd O", "tags": "10110100000110001001000101100101011111111000110110010101111011101001000121111222212212211111221112221112111221121212212121112112121222221221122211111111111111111111", "positions_angstrom": [[2.447, 6.597, 10.253], [8.428, 9.501, 7.303], [1.285, 2.59, 9.448], [9.873, 6.611, 13.21], [6.46, 1.243, 5.827], [4.402, 7.395, 15.79], [7.334, 5.438, 5.544], [0.918, 10.482, 6.341], [5.293, 10.36, 8.072], [8.407, 6.592, 6.002], [3.147, 2.494, 5.91], [8.386, 4.645, 12.24], [6.68, 7.961, 10.895], [2.041, 4.934, 5.88], [6.105, 4.55, 7.794], [6.341, 0.931, 7.419], [5.301, 0.099, 9.656], [0.314, 2.493, 8.154], [7.405, 8.448, 7.999], [1.985, 9.89, 9.958], [0.814, 1.424, 7.064], [8.409, 8.034, 5.172], [5.873, 8.886, 7.61], [4.558, 5.031, 10.094], [0.693, 5.272, 6.748], [5.152, 10.155, 12.431], [5.419, 1.217, 11.888], [3.574, 0.929, 5.955], [9.287, 2.164, 8.547], [5.374, 2.726, 9.568], [3.861, 0.274, 7.431], [3.613, 9.73, 12.117], [2.281, 0.068, 5.443], [0.639, 9.47, 9.15], [3.976, 6.331, 10.877], [9.157, 6.045, 11.842], [7.498, 2.416, 13.525], [0.931, 6.555, 9.616], [9.115, 1.307, 9.932], [1.909, 3.678, 13.427], [2.113, 10.175, 11.569], [7.872, 6.982, 7.494], [10.147, 10.115, 5.393], [5.003, 0.852, 5.157], [5.211, 7.385, 10.498], [0.224, 8.001, 9.599], [0.218, 3.897, 7.413], [5.947, 1.44, 10.336], [2.069, 1.314, 11.658], [9.927, 5.966, 5.977], [1.153, 6.205, 7.976], [7.858, 7.013, 11.506], [7.592, 0.254, 5.167], [0.921, 9.542, 12.395], [3.555, 4.084, 7.921], [7.56, 1.3, 10.33], [6.212, 4.533, 14.048], [4.146, 4.153, 16.252], [1.058, 2.409, 11.044], [6.264, 4.364, 6.162], [7.7, 4.044, 13.609], [9.89, 10.422, 9.602], [10.272, 5.812, 10.604], [4.898, 4.13, 8.834], [9.97, 1.977, 11.191], [6.743, 2.852, 5.712], [3.355, 4.049, 6.295], [1.402, 3.759, 11.883], [0.94, 9.397, 7.545], [4.732, 4.597, 5.607], [8.635, 9.6, 5.694], [7.435, 8.569, 9.594], [4.602, 9.548, 22.028], [3.658, 1.156, 15.941], [0.903, 7.432, 19.063], [6.053, 4.405, 19.894], [9.836, 4.115, 18.498], [7.37, 0.801, 23.787], [2.072, 9.546, 21.821], [0.83, 2.548, 23.41], [7.37, 7.804, 23.799], [3.368, 9.326, 17.936], [7.37, 4.297, 23.793], [4.927, 4.302, 23.836], [4.969, 1.007, 17.539], [4.927, 7.796, 23.838], [4.606, 2.55, 22.022], [8.858, 5.98, 18.299], [8.479, 0.791, 20.144], [8.523, 4.253, 20.198], [3.384, 4.3, 20.133], [6.374, 1.355, 16.1], [6.075, 2.549, 23.416], [9.849, 9.547, 22.03], [4.646, 4.388, 18.267], [0.874, 4.5, 19.726], [7.099, 2.59, 19.681], [4.928, 0.8, 23.838], [7.321, 6.057, 21.838], [6.074, 9.548, 23.419], [1.579, 8.926, 15.158], [3.238, 7.811, 20.236], [9.605, 0.818, 18.172], [0.825, 6.049, 23.412], [2.101, 2.648, 19.759], [2.162, 9.419, 19.535], [0.461, 4.333, 16.839], [3.487, 7.798, 22.307], [6.07, 6.049, 23.419], [1.762, 5.038, 14.355], [10.121, 1.183, 16.364], [8.734, 7.8, 22.321], [5.969, 0.608, 19.385], [7.32, 9.55, 21.834], [7.232, 6.063, 19.6], [4.604, 6.05, 22.019], [10.182, 4.302, 23.841], [0.421, 2.194, 18.863], [2.124, 7.802, 23.785], [6.055, 7.924, 19.419], [9.85, 6.052, 22.026], [2.164, 6.074, 19.738], [7.219, 9.555, 19.712], [2.868, 0.752, 20.135], [3.49, 4.3, 22.304], [5.646, 9.472, 16.948], [3.247, 2.589, 18.143], [2.077, 2.551, 21.821], [8.354, 9.545, 17.937], [2.124, 4.295, 23.778], [4.756, 7.64, 17.765], [3.492, 0.799, 22.305], [8.738, 4.3, 22.319], [10.183, 0.8, 23.839], [9.853, 2.552, 22.027], [0.829, 9.546, 23.411], [0.373, 9.811, 18.696], [8.74, 0.8, 22.316], [2.123, 0.796, 23.775], [8.458, 2.617, 18.181], [9.713, 7.892, 18.116], [2.074, 6.055, 21.826], [10.181, 7.797, 23.843], [7.326, 2.554, 21.832], [3.392, 6.109, 18.166], [5.8, 2.74, 18.11], [9.461, 1.793, 14.476], [10.338, 5.557, 15.2], [8.888, 4.116, 14.755], [1.008, 2.562, 14.214], [3.918, 6.18, 12.454], [8.561, 7.854, 20.093], [10.376, 8.663, 14.069], [8.697, 10.103, 14.438], [3.463, 3.312, 13.737], [9.896, 7.391, 16.173], [5.355, 2.269, 14.355], [5.284, 10.316, 14.045], [5.989, 5.946, 17.878], [2.266, 2.961, 16.154], [4.229, 5.57, 14.487], [7.052, 9.963, 15.547], [3.478, 9.445, 15.446], [6.333, 9.161, 11.953]]}, "structure_after_r2SCAN": {"cell_angstrom": [10.5, 10.5, 29.0], "elements": "O O O O Si O O Si Si Si O O Si O O O O Si Si O O O O O Si Si O Si O O O O O Si Si Si O Si Si Si Si O O O O O O Si O O O O O O O O O O Si Si Si O O Si O O Si O O O Si O O O O O Hf O O Hf O O O O Hf O O O O O O O Hf O Hf O Hf O O Hf O O Hf Hf Hf Hf O Hf Hf O O Hf O O Hf O O O O O O Hf Hf O Hf O O O O O Hf Hf Hf O O Hf O Hf O O Hf O O O O O Gd In O O O O Gd O O O Gd O O Gd Gd In Gd O", "tags": "10110100000110001001000101100101011111111000110110010101111011101001000121111222212212211111221112221112111221121212212121112112121222221221122211111111111111111111", "positions_angstrom": [[2.452, 6.626, 10.22], [8.428, 9.501, 7.303], [1.354, 2.582, 9.359], [9.911, 6.542, 12.946], [6.46, 1.243, 5.827], [4.68, 7.523, 15.666], [7.334, 5.438, 5.544], [0.918, 10.482, 6.341], [5.293, 10.36, 8.072], [8.407, 6.592, 6.002], [3.147, 2.494, 5.91], [8.442, 4.53, 12.003], [6.677, 7.903, 10.79], [2.041, 4.934, 5.88], [6.105, 4.55, 7.794], [6.341, 0.931, 7.419], [5.338, 0.108, 9.652], [0.314, 2.493, 8.154], [7.405, 8.448, 7.999], [1.994, 9.872, 10.015], [0.814, 1.424, 7.064], [8.409, 8.034, 5.172], [5.873, 8.886, 7.61], [4.533, 5.008, 10.103], [0.693, 5.272, 6.748], [5.209, 10.098, 12.409], [5.477, 1.164, 11.886], [3.574, 0.929, 5.955], [9.287, 2.164, 8.547], [5.419, 2.735, 9.576], [3.861, 0.274, 7.431], [3.608, 9.775, 12.186], [2.281, 0.068, 5.443], [0.661, 9.476, 9.162], [3.995, 6.38, 10.789], [9.146, 5.952, 11.631], [7.602, 2.362, 13.358], [0.945, 6.554, 9.574], [9.165, 1.331, 9.951], [2.117, 3.82, 13.162], [2.168, 10.341, 11.578], [7.872, 6.982, 7.494], [10.147, 10.115, 5.393], [5.003, 0.852, 5.157], [5.225, 7.38, 10.273], [0.244, 8.01, 9.63], [0.218, 3.897, 7.413], [5.992, 1.443, 10.34], [2.307, 1.466, 11.484], [9.927, 5.966, 5.977], [1.153, 6.205, 7.976], [7.814, 6.895, 11.361], [7.592, 0.254, 5.167], [0.895, 10.033, 12.5], [3.555, 4.084, 7.921], [7.617, 1.31, 10.372], [6.399, 4.553, 13.906], [4.363, 3.965, 15.911], [1.195, 2.504, 10.952], [6.264, 4.364, 6.162], [7.843, 3.982, 13.436], [9.926, 10.437, 9.625], [10.251, 5.738, 10.404], [4.898, 4.13, 8.834], [10.106, 2.01, 11.183], [6.743, 2.852, 5.712], [3.355, 4.049, 6.295], [1.577, 3.927, 11.622], [0.94, 9.397, 7.545], [4.732, 4.597, 5.607], [8.635, 9.6, 5.694], [7.494, 8.606, 9.582], [4.805, 9.488, 21.559], [3.75, 1.069, 15.682], [1.096, 7.427, 18.698], [6.264, 4.337, 19.496], [9.993, 4.06, 18.114], [7.574, 0.742, 23.319], [2.276, 9.486, 21.353], [1.034, 2.488, 22.941], [7.574, 7.744, 23.331], [3.509, 9.37, 17.56], [7.574, 4.237, 23.325], [5.131, 4.242, 23.368], [5.012, 0.931, 17.368], [5.13, 7.736, 23.37], [4.81, 2.49, 21.554], [9.047, 5.908, 17.94], [8.676, 0.707, 19.648], [8.721, 4.165, 19.779], [3.562, 4.257, 19.704], [6.427, 1.164, 15.962], [6.279, 2.489, 22.948], [10.052, 9.488, 21.562], [4.837, 4.321, 17.904], [1.046, 4.423, 19.338], [7.301, 2.505, 19.261], [5.132, 0.741, 23.37], [7.525, 5.997, 21.37], [6.278, 9.488, 22.951], [1.675, 8.481, 14.883], [3.482, 7.745, 19.702], [9.811, 0.788, 17.66], [1.029, 5.989, 22.944], [2.259, 2.604, 19.341], [2.288, 9.366, 19.135], [0.668, 4.351, 16.532], [3.691, 7.739, 21.839], [6.274, 5.99, 22.951], [1.944, 5.132, 14.12], [10.478, 1.186, 15.887], [8.938, 7.74, 21.852], [6.126, 0.654, 19.194], [7.524, 9.49, 21.366], [7.409, 5.996, 19.204], [4.808, 5.991, 21.551], [10.386, 4.242, 23.372], [0.636, 2.146, 18.364], [2.327, 7.742, 23.317], [6.249, 7.783, 19.264], [10.054, 5.992, 21.558], [2.308, 5.995, 19.282], [7.323, 9.52, 19.162], [3.054, 0.695, 19.684], [3.694, 4.24, 21.836], [6.028, 9.393, 17.224], [3.452, 2.523, 17.807], [2.281, 2.491, 21.353], [8.587, 9.536, 17.436], [2.327, 4.236, 23.31], [4.868, 7.628, 17.688], [3.696, 0.739, 21.836], [8.942, 4.241, 21.851], [10.387, 0.74, 23.37], [10.057, 2.492, 21.558], [1.032, 9.486, 22.943], [0.55, 9.786, 18.248], [8.944, 0.74, 21.848], [2.327, 0.737, 23.307], [8.653, 2.553, 17.725], [9.879, 7.868, 17.777], [2.278, 5.995, 21.357], [10.385, 7.737, 23.375], [7.529, 2.495, 21.364], [3.519, 5.995, 17.722], [5.941, 2.665, 17.78], [9.676, 1.616, 13.904], [10.497, 5.533, 14.916], [9.107, 4.032, 14.476], [1.172, 2.651, 13.817], [4.028, 6.36, 12.373], [8.765, 7.86, 19.609], [10.385, 8.567, 13.85], [8.764, 10.029, 14.277], [3.649, 3.398, 13.424], [9.879, 7.336, 15.856], [5.46, 2.319, 14.281], [5.431, 10.159, 14.0], [6.11, 5.938, 17.558], [2.255, 2.767, 15.846], [4.413, 5.644, 14.386], [7.148, 9.809, 15.448], [3.483, 9.351, 15.161], [6.311, 9.055, 11.873]]}, "run_times": ["melt and quench of 2 cells with the learned potential PET-MAD, 64 runs (164 atoms): 2,525 to 8,018 s each on 4 vCPUs (AMD EPYC, Intel Xeon).", "r²SCAN relaxation in VASP, 128 runs (164 atoms): 1,011 to 12,956 s each on 16 vCPUs (AMD EPYC, Intel Xeon).", "HSE06 single point in VASP, 4 runs (164 atoms): 1,352 to 2,880 s each on 16 vCPUs (AMD EPYC)."]}